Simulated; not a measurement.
{"formula": "Cu2Cr3GeS8", "space_group": "R-3m", "property": "surface energy and work function", "of": {"face": "(0 1 -1 2)", "terminations": ["Cr2S4, with Cu at 1.21 Å beneath it as cut", "Cu, with CrGeS4 at 1.26 Å beneath it as cut"]}, "method": {"name": "r²SCAN on a slab", "program": "dft", "known_error": "In our r²SCAN tests on four faces of Fe and Ni, work functions were 0.25 to 1.0 eV too low, and Fe's mean surface energy matched measurement; other magnets' are untested."}, "notes": ["The slab was started in the crystal's magnetic order, and no other was tried at the face.", "The surface stress is rough: in our test on one face of a metal, it went from 0.8 to 1.9 N/m with the mesh and the thickness.", "The moments are sizes, for each element's outermost atoms, however deep those lie. Each is within a sphere whose radius is about 0.4 of its atom's shortest bond, so a change in that bond at the face changes the value by that alone.", "The cut breaks 6.1 Cr–S (2.39 to 2.40 Å), 4.1 Cu–S (2.26 to 2.27 Å) and 2.0 Ge–S (2.42 Å) bonds per nm², for the two new faces together.", "The slab's two sides differ, so its energy and stress are their means, and any pair of numbers is in the order of the terminations.", "The slab is bare and stoichiometric. A learned potential (PET-OMat) chose its cut and starting positions, from which r²SCAN relaxed it, with its middle held. A reconstruction may have been missed, and no other thickness was tried.", "The remaining notes are on the crystal's structure and ground state.", "Without a U, r²SCAN can turn an insulating sulfide or selenide with moments into a metal, as r²SCAN did GaV₄S₈ in our tests, though most such metals had no gap in HSE06 either.", "r²SCAN can give a metal moments that are too large, or that the real one lacks, and can choose the wrong order."], "caution": "Some of these results are doubtful; see the notes after them.", "values": {"mean_surface_energy_J_per_m2": 0.67, "work_function_eV": [5.79, 5.61], "mean_tensile_surface_stress_averaged_over_directions_N_per_m": 0.4, "outer_atoms_move_out_from_slab_middle_A": [{"S": 0.01, "Cr": -0.27}, {"Cu": -1.66}], "moment_within_spheres_of_topmost_atoms_μB": [{"Cr": 2.44}, {"Cr": 2.61}], "their_moment_within_spheres_in_the_crystal_μB": [{"Cr": 2.68}, {"Cr": 2.68}]}, "structure": {"cell": {"a": 6.971, "c": 17.23}, "sites": [["Cu", "6c", 0, 0, 0.3728], ["Cr", "9d", 0.5, 0, 0.5], ["Ge", "3a", 0, 0, 0], ["S", "6c", 0, 0, 0.2417], ["S", "18h", 0.1578, 0.8422, 0.0867]], "relaxed_in": "r²SCAN", "starting_structure": "a guess, made by putting other elements into another crystal's structure, and relaxing or resizing it with learned potentials", "slab": {"atoms": 84, "thickness_A": 14.8, "surface_cell": {"a": 6.97, "b": 14.03, "gamma": 90.0}}}, "ground_state": {"method": "r²SCAN", "program": "dft", "energy_above_hull_meV_per_atom": 0, "magnetic_order": "antiferromagnetic"}, "notes_on_the_results": {"notes": ["Relaxing forms new Cu–S bonds of 2.28 Å in place of severed ones.", "It moves Cu atoms by up to 1.8 Å, so the values are of a face that has rearranged, and may no longer end as it was cut.", "Another cut of this face gives 0.69 J/m², as the mean of its two sides."]}, "run_times": {"this_property": ["The learned potential PET-OMat, first guess at the structure, which DFT may not use (28 atoms): 11 s on 4 vCPUs (AMD EPYC).", "The learned potential PET-OMat, screening and relaxations of candidate slabs, 4 runs: from 78 s (at most 96 atoms, 1 face) to 5.7 min (at most 96 atoms, 7 faces) on 16 vCPUs, summing to 10 min.", "r²SCAN relaxation in a fixed cell, 6 runs (spin-polarised, cell with vacuum): from 51 s (28 atoms, 36 k-points, 5 steps) to 12 min (84 atoms, 18 k-points, 6 steps) on 16 vCPUs, summing to 28 min.", "r²SCAN single point, 10 runs (spin-polarised): from 22 s (28 atoms, 64 k-points, cell with vacuum) to 9.6 min (84 atoms, 32 k-points, cell with vacuum) on 16 vCPUs, summing to 38 min.", "Together these used 20 vCPU-hours.", "These runs were for 6 cuts of its faces together."]}}